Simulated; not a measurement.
{"property": "adsorption energy", "adsorbate": "TaCl5", "adsorbate_name": "tantalum pentachloride", "adsorbate_formula": "Cl5Ta", "surface": "amorphous SiO₂ with 4.1 OH per nm²", "series": ["Adsorption of compounds of Ta on amorphous SiO₂ with 4.1 OH per nm², changing the ligands", "Adsorption of the compounds MCl5 on amorphous SiO₂ with 4.1 OH per nm², changing the central atom M", "Adsorption of TaCl5 on hydroxylated amorphous oxides, changing the oxide", "Adsorption of TaCl5 on hydroxylated SiO₂, changing its form and face", "Adsorption of TaCl5 on the metals, nitrides and oxides that meet in selective deposition, changing the surface", "Adsorption of TaCl5 on amorphous SiO₂, changing how the surface is ended"], "definition": "The energy of the slab with one adsorbate, less those of the relaxed clean slab and the free adsorbate, so that a negative one means binding. It has no zero-point, thermal or spin–orbit term.", "method": "Plane-wave PAW DFT, with a dipole correction and Gaussian smearing of 0.01 eV, extrapolated to none. r²SCAN+rVV10 relaxed the slabs at a cutoff of 570 eV with the Γ point. rev-vdW-DF2, RPBE-D3, HSE06-D3 and ωB97M-V are self-consistent single points on those structures, at 510 eV (570 for ωB97M-V). D3 is the dftd3 library's, with zero damping for RPBE and Becke–Johnson damping for HSE06. The free adsorbate is in a box, at Γ. The DFT code's cutoffs are the middle of a smooth edge, and its single points have its search for lower electronic states. The slab's runs have no spin, and that with the adsorbate was tested for a magnetic state.", "slab": "The slab was cut from a glass that the learned potential PET-MAD-S 1.6 quenched from the melt, and that r²SCAN+rVV10 relaxed to zero stress. Its lower part is held, and the cut bonds there are capped with H or OH. That potential chose which silanols to condense, and annealed the top, and r²SCAN+rVV10 then chose among several forms. Its cell has 60 O, 29 Si and 12 H, and one adsorbate on one side, which is 0.69 per nm².", "search": "The learned potential PET-MAD with D3 and another learned potential proposed poses from 208 starts and 48 further moves. DFT took a few steps in 10 trials, and went on to relax 2. The search was for the whole molecule, and didn't look for its reactions, whose products may lie much lower. Starts were put in contact, so a barrier may lie between the gas and a structure here.", "known_errors": "Against 14 measured energies of small molecules on hydroxylated silica, r²SCAN+rVV10 failed our check. It missed them by 0.51 eV on average (95% of their mean), mostly binding too strongly, and changes between like cases by 0.30 eV (326%). The other methods' errors in the energies were 83% in rev-vdW-DF2, 78% in RPBE-D3, 101% in HSE06-D3 and 93% in ωB97M-V. All but one of those cases set a powder against the best site of a small patch of glass, which has deep hollows and strained Si. They leave out additions across a Si–O bond, by a rule made after the first results. On quartz, the one crystal, r²SCAN+rVV10's error was 5%. None of those adsorbates had Cl or Ta. In 76 adsorptions of molecules on silicon and, less often, its oxide and nitride, mostly weak ones, the mean differences from our values corrected to CCSD(T) were 8% (0.05 eV) for r²SCAN+rVV10, 10% for rev-vdW-DF2, 12% for ωB97M-V, 15% for RPBE-D3 and 17% for HSE06-D3. In 70 random cases, two searches that were at least as thorough as this one differed by over 0.05 eV in five (by up to 1.2 eV, or about 50%), and in a sixth only one of them found a minimum with the molecule whole. So a lower structure is missed in a few per cent or more. In 25 cases, 1.3 to 2 times the area moved the energy by 0.02 eV on average (1%), and 0.19 at most. In 27 cases on nine crystalline faces, a slab half as thick again moved it by 0.01 eV on average (1%) and 0.08 at most, but on rutile TiO₂(110) the thickness moved it by up to 0.3 eV (12%). ", "notes": ["This is one patch of 1.5 nm² of one glass, whose sites differ from each other and from other patches'. It has strained small rings, and hollows about 5 Å deep.", "The energies here count from a higher, metastable form."], "adsorption_energy_eV": {"r²SCAN+rVV10": -1.22, "rev-vdW-DF2": -1.01, "RPBE-D3": -0.96, "HSE06-D3": -1.23, "ωB97M-V": -1.25}, "agreement": "The 5 functionals agree on the sign. They span 0.29 eV, or 24% of r²SCAN+rVV10's value.", "log10_of_the_desorption_rate_per_s": {"about": "Only an estimate, which takes the binding energy for the barrier. Its prefactor of 1e16 per second is assumed, and could be off by two or three powers of ten. Each 0.1 eV of error in the energy is about another, and r²SCAN+rVV10 mostly binds too strongly, so the true rate is probably higher, and may lie outside the range. A reaction may come first.", "150 °C": {"r²SCAN+rVV10": 1, "range_over_the_functionals": [1, 5]}, "300 °C": {"r²SCAN+rVV10": 5, "range_over_the_functionals": [5, 8]}}, "in_r²SCAN+rVV10": {"geometry": {"about": "A bond here is a distance within 0.4 Å of the sum of two covalent radii, or 0.3 Å with H.", "binding": "Its Ta is bonded to 1 O of the surface. It accepts 1 hydrogen bond.", "bonds_to_the_surface": {"adsorbate Ta (which had bonds to 5 Cl) to surface O (which had bonds to 1 H and 1 Si)": {"ang": [2.24], "bond_index_ICOBI": [0.33]}}, "hydrogen_bonds_ang": [{"surface O–H···Cl": 2.36}], "height_of_its_lowest_Cl_over_the_outermost_O_ang": 1.64, "its_most_changed_bonds_free_and_adsorbed_ang": {"Ta–Cl": [[2.319, 2.415], [2.267, 2.328], [2.267, 2.317], [2.319, 2.296]]}, "largest_move_in_the_slab_but_for_H_ang": {"O": 0.26}, "shortest_distance_to_its_periodic_images_ang": 7.56}, "parts_of_the_energy_eV": {"straining_the_slab": 0.24, "straining_the_adsorbate": 0.49, "joining_the_two_in_those_shapes": -1.95}, "rVV10's_term_within_the_whole_eV": -0.33, "bader_charges_e": {"net_on_the_adsorbate's_atoms": -0.06, "at_its_closest_bonds_before_and_after": {"adsorbate Ta (which had bonds to 5 Cl)": [2.56, 2.66], "surface O (which had bonds to 1 H and 1 Si)": [-1.49, -1.49]}}, "dipole_of_the_free_adsorbate_debye": 0.01, "shift_of_the_vacuum_level_on_adsorption_eV": 0.42, "vibrations": {"about": "Harmonic and unscaled. The slab is fixed but for atoms bonded to the adsorbate (unless 6.5 or more times as heavy as their partner), so some modes are partly the slab's. The zero-point change is with all of it fixed. The adsorbed list has only modes with over 12% of their kinetic energy on the adsorbate, so it may lack the Ta–O stretching against the surface, in which mostly the slab's lighter atom moves. Modes against the surface are rough, and those under 100 cm⁻¹ aren't listed.", "free_per_cm": [406, 405, 405, 365, 332, 188, 187, 167, 141, 141], "adsorbed_per_cm": [404, 379, 358, 348, 339, 286, 191, 163, 158, 154, 146, 127, 101], "change_of_zero_point_energy_on_adsorption_eV": 0.02}, "other_relaxed_structures": [{"binding": "No atom of it is within bonding distance of the surface. It accepts 1 hydrogen bond.", "energy_from_the_same_zero_eV": -0.81}], "structure": {"about": "In Å, from the slab's nearest atom, with z along the outward normal.", "cell_ang": [[12.048, 0.0, 0.0], [-0.184, 12.041, 0.0], [0.0, 0.0, 32.0]], "adsorbate": ["Ta 0.15 -0.36 2.20", "Cl -0.25 1.92 2.29", "Cl 0.66 -2.56 1.64", "Cl 0.44 -0.62 4.43", "Cl -2.09 -0.83 2.10", "Cl 2.47 0.17 1.75"], "nearest_atoms_of_the_slab": ["O 0.00 0.00 0.00", "H 3.54 -1.46 0.43", "H 1.98 2.05 -0.18", "H 0.33 0.94 -0.23", "O 1.43 -1.84 -1.36", "O 1.13 2.14 -0.65", "O 3.86 -2.04 -0.28", "H 4.54 2.35 0.37", "O -1.10 -2.08 -1.19", "O 3.84 2.53 -0.26", "Si 0.06 -0.99 -1.32", "O -0.01 -4.60 -1.23", "H 0.89 -4.43 -1.53"]}}, "orbital_levels_from_the_vacuum_eV": {"about": "A thin slab's edges differ from a thick crystal's, and may be those of either face. An empty level within 1.2 eV of the vacuum is left out.", "r²SCAN+rVV10": {"clean_slab_over_the_whole_zone": {"highest_filled": -8.15, "lowest_empty": -1.94}, "free_adsorbate": {"highest_filled": -8.12, "lowest_empty": -4.33}, "with_the_adsorbate_on_the_mesh": {"highest_filled": -7.88, "lowest_empty": -4.28, "shares_of_those_on_the_adsorbate": [0.97, 0.98]}}, "HSE06": {"clean_slab_over_the_whole_zone": {"highest_filled": -9.09, "lowest_empty": -1.75}, "free_adsorbate": {"highest_filled": -8.75, "lowest_empty": -4.07}, "with_the_adsorbate_on_the_mesh": {"highest_filled": -8.5, "lowest_empty": -4.01, "shares_of_those_on_the_adsorbate": [0.97, 0.98]}}}, "runs_below": "They are those on the slab with its adsorbate, and any that ran out of memory. The references' had like inputs, and are left out with their warnings. The first steps were stopped after six on purpose, which the DFT code can call a failure.", "run_times": ["relaxations with a learned potential, and not DFT (107 atoms): 28 s on one shared H100.", "search for poses with the learned potential PET-MAD-S 1.6.0 and D3 (107 atoms): 1,883 s on 16 vCPUs (AMD EPYC).", "r²SCAN+rVV10 first steps from several poses in the DFT code, 3 runs (107 atoms): 453 to 571 s each on 8 vCPUs (AMD EPYC, Intel Xeon).", "r²SCAN+rVV10 relaxation, 2 runs (107 atoms): 45 to 174 s each on 8 vCPUs (AMD EPYC, Intel Xeon).", "r²SCAN+rVV10 forces at displaced structures, for vibrations, in the DFT code (107 atoms): 1,722 s on 8 vCPUs (AMD EPYC).", "r²SCAN+rVV10 single point, 2 runs (107 atoms): 204 to 298 s each on 8 vCPUs (AMD EPYC).", "rev-vdW-DF2 and RPBE single points (107 atoms): 44 s on 8 vCPUs (AMD EPYC).", "HSE06 single point (107 atoms): 13 s on one H200.", "ωB97M-V single point (107 atoms): 27 s on one H200."]}